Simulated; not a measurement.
{"formula": "Zr2VPtN", "space_group": "P4/mmm", "property": "optical response and colour of a metal", "method": {"name": "r²SCAN", "program": "dft", "known_error": "In our tests on 21 metals, its reflectance near 633 nm missed the measured one by 4 percentage points in the median, but by 19 to 28 in copper, TiN and AuAl₂, and in an earlier test by 38 in VN."}, "notes": ["The spectrum is that of independent particles, without local fields or spin–orbit coupling. The free electrons' damping isn't calculated, but taken as 0.1 eV. The transitions between bands are smeared by 0.1 eV, and their lifetimes, which would smooth peaks and dips, are left out.", "A reflectance is a flat surface's at normal incidence, and the colour is that of its mirror reflection in daylight. They and ε are means over polarisations. The film is free-standing and has that mean ε, and the sunlight is AM1.5G. The sphere is far smaller than the wavelength, and a value for a range is a mean over photon energy.", "These are the figures of the magnetic order that is given, and can change much with that order. The plasma energy and colour can be far off if the moments are false.", "The lowest plasmon is taken as the first energy at which ε₁ rises through zero with an ε₂ under 2, or under 5 if that zero is sharp. The strongest peak of energy loss can lie far higher. Over 8 eV ε₁ often grazes zero, so the plasmon can be many eV wide, and another zero could have counted. Its energy hasn't been tested against measurement.", "The remaining notes are on the crystal's structure and ground state.", "r²SCAN can give a metal moments that are too large, or that the real one lacks, and can choose the wrong order."], "caution": "The crystal's structure or ground state is in some doubt; see the notes after the results.", "structure": {"cell": {"a": 4.445, "c": 3.95}, "sites": [["Zr", "2e", 0, 0.5, 0.5], ["V", "1a", 0, 0, 0], ["Pt", "1c", 0.5, 0.5, 0], ["N", "1b", 0, 0, 0.5]], "relaxed_in": "r²SCAN", "starting_structure": "a calculated one from the Alexandria database"}, "values": {"unscreened_plasma_energy_of_free_electrons_eV": 3.0, "least_unscreened_plasma_energy_over_polarisations_eV": 1.13, "polarisation_of_plasmon_and_onset": "across c", "lowest_plasmon_eV": 13.11, "interband_onset_eV": null, "reflectance_percent": {"450 nm": 50, "550 nm": 52, "633 nm": 50, "650 nm": 50}, "permittivity_at_633_nm": {"ε1": 5.9, "ε2": 20}, "interband_ε2": {"0.5 eV": 57, "0.75 eV": 34, "1 eV": 27, "1.25 eV": 23, "1.5 eV": 22, "2 eV": 20, "3 eV": 14, "5 eV": 10}, "colour_CIELAB": {"L*": 77, "a*": -2, "b*": 1, "C*": 2}, "sunlight_absorbed_by_an_opaque_piece_percent": 47, "daylight_through_a_10_nm_film_percent": 21, "width_of_hyperbolic_range_eV": 0.0, "absorption_of_a_small_sphere_in_water_um2_per_um3": {"400 to 700 nm": 13, "700 to 1350 nm": 5.0}, "mean_interband_ε2_from_800_to_2500_nm": 30}, "ground_state": {"method": "r²SCAN", "program": "dft", "energy_above_hull_meV_per_atom": 40, "magnetic_order": "antiferromagnetic"}, "notes_on_the_results": {"notes": ["The free electrons' plasma energy is 3.00 eV (3.6 across c and 1.1 along c). The plasmon is given for light polarised across c, where the crystal conducts best. That polarisation's ε₁ first rises through zero at 0.83 eV, but with an ε₂ of 20 that is too damped to count as a plasmon. The lowest zero that is sharp, or has little loss, is the plasmon at 13.11 eV.", "Up to 8 eV, the mean ε₂ of the transitions between bands has a local peak of 57 at 0.5 eV. For light polarised across c, the ε₂ of the transitions between bands is already over 1 at 0.3 eV, the lowest energy that is looked at, so no onset is given. A clear window, in which it stays under 1 just above the plasmon, is looked for only where the plasmon lies under 5 eV.", "At 633 nm, depending on the polarisation, it reflects 51% across c and 48% along c, a contrast of 3 points.", "The absorption of a small sphere of it in water has no strong, clear peak between 0.5 and 5 eV, but rises to 49 μm² per μm³ by 5 eV. The sphere's plasmon needs ε₁ near −3.5 and a small ε₂.", "From 0.3 eV, the lowest energy that is looked at, to 0.82 eV, ε₁ is negative for one polarisation and positive for another, and that is the widest of several such stretches. But to count as hyperbolic it has to be larger in size than ε₂ in both, and no such range is 0.05 eV wide. Within that stretch it comes nearest at 0.40 eV, where ε is −56 + 60i across c and 116 + 71i along c.", "The remaining notes are on the crystal's structure and ground state.", "The ground state's bands, in r²SCAN, touch or overlap only slightly, and that functional can close a real gap."]}, "run_times": {"this_property": ["r²SCAN single point with independent-particle optics (10 atoms, 576 k-points, 149 bands, k·p interpolation between the k-points, spin-polarised): 1.9 min on 16 vCPUs (Intel Xeon)."]}}